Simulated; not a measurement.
{"formula": "SrNiTi(PO4)3", "space_group": "R3", "property": "magnetic ground state among collinear orders", "method": {"name": "r²SCAN+U (U = 2.4 eV on Ni and 1.4 eV on Ti)", "program": "dft", "known_error": "On oxides and halides with a U in our tests, it told rightly whether a magnet has a net moment or is an antiferromagnet in 158 of 184, missed measured ordered moments by 0.3 μB on average, and gave an order to 10 of 11 that really have none. Its competing phases and elements may have used any of our builds. Put on one zero, their energies agreed within 0.13 meV per atom in nine of ten, but about one magnetic run in fifty ended in another state."}, "notes": ["The moments are spins alone, and a site's is that within a sphere whose radius is about 0.4 of its atom's shortest bond.", "A label such as Ni1 counts that element's sites, in the structure's order.", "In our tests on oxides of divalent Mn or Ni, the gap in r²SCAN with a U was mostly too narrow, by up to 1.8 eV."], "caution": "Some of these results are doubtful; see the notes after them.", "values": {"magnetic_order": "ferromagnetic", "kind_of_order_is_decided_in_this_method": true, "net_moment_μB_per_formula_unit": 1.0, "magnetisation_T": 0.052, "site_moments_μB": {"Ni1": 1.65, "Ni2": 0.98, "O2": -0.04, "O3": -0.07, "O8": -0.06, "O1": -0.03}, "list_of_orders_from_another_structure_or_filling": [{"order": "parallel spins", "energy_meV_per_magnetic_atom": 0}, {"order": "spins opposed in 1/6 of the Ni–Ni pairs at 6.16 Å", "energy_meV_per_magnetic_atom": 22}, {"order": "spins opposed in 1/3 of the Ni–Ni pairs at 6.16 Å", "energy_meV_per_magnetic_atom": 60}, {"order": "spins opposed in half of the Ni–Ni pairs at 6.16 Å", "energy_meV_per_magnetic_atom": 69}, {"order": "spins opposed in all of the Ni–Ni pairs at 6.16 Å", "energy_meV_per_magnetic_atom": 260}]}, "structure": {"cell": {"a": 8.283, "c": 22.64}, "sites": [["Sr", "3a", 0, 0, 0], ["Sr", "3a", 0, 0, 0.4995], ["Ni", "3a", 0, 0, 0.1444], ["Ni", "3a", 0, 0, 0.6487], ["Ti", "3a", 0, 0, 0.346], ["Ti", "3a", 0, 0, 0.8505], ["P", "9b", 0.0065, 0.2933, 0.2475], ["P", "9b", 0.051, 0.6678, 0.4122], ["O", "9b", 0.0163, 0.8212, 0.0852], ["O", "9b", 0.0313, 0.2194, 0.1896], ["O", "9b", 0.0752, 0.8563, 0.694], ["O", "9b", 0.0773, 0.8641, 0.4014], ["O", "9b", 0.1541, 0.6871, 0.4708], ["O", "9b", 0.1626, 0.4731, 0.5753], ["O", "9b", 0.1805, 0.4503, 0.966], ["O", "9b", 0.202, 0.4619, 0.2598]], "relaxed_in": "r²SCAN+U (U = 2.4 eV on Ni and 1.4 eV on Ti)", "starting_structure": "a guess, made by putting other elements into a known structure and scaling its cell"}, "ground_state": {"method": "r²SCAN+U", "program": "dft", "energy_above_hull_meV_per_atom": 66}, "notes_on_the_results": {"notes": ["By their coarse meshes of k-points, the list's energies can be several meV off.", "The runs in the list of orders had another structure, spin state or filling of the orbitals than the ground state, so their energies don't measure the coupling of its spins.", "The crystal's relaxation began in space group R3c with 36 atoms in the primitive cell, and didn't keep that symmetry.", "This is the lowest state found from seven collinear starts. The list's distances and energies, per Ni, are from rougher runs with fewer k-points, on the structure to which parallel spins first relaxed. With the two compared states relaxed and with the full k-points, the best other state of short period (spins opposed in all of the pairs at 6.16 Å) lies 12.4 meV per Ni higher. An order that turns over less often, as with two layers up and two down, or unevenly, as with one spin in four, lies closer to parallel spins, at +6.3 meV per Ni with the full k-points, but isn't counted as the best other state. The list leaves out further states, from +150 up. In the list, the states at 0, +22, +60 and +260 are metals.", "Parallel spins gain 85 meV per Ni by a distortion that changes the crystal's symmetry, to which an opposed order led, and the comparison allows for that."]}}